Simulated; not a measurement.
{"series": "Interstitial Ti at the dislocations of Si", "what_changes": "the dislocation", "about": "These values are gathered from the members' own records, and the series may have further members that aren't given here. A pair of members is compared in the methods that have both. The methods disagree on it if two put it in opposite orders, each by more than any stated margin, and it's otherwise too close to tell if one is within that margin. Signs are counted likewise. A percentage is null where the mean size is within the margin. Agreement between methods doesn't show that they're right.", "quantities": [{"quantity": "the binding energy at the best place found, with the Fermi level at mid-gap unless a note says otherwise, in eV (positive for attraction)", "methods_and_checks": ["Plane-wave PAW DFT, on periodic arrays of dislocations 1 to 4 nm apart. r²SCAN relaxed the structures, and the other methods are single points. This kind of calculation missed its small check against measurements. In Si, r²SCAN binds neutral O 44% and neutral B 90% more strongly than measured, and neutral Au 53% more weakly, though measurements average over sites. A weaker check of sites, mostly against images of nitride alloys, passed with 9 of 10: in eight cases in GaN, AlN and diamond (four from one experiment) r²SCAN puts the solute on the observed side of the core, as its size alone would, and in GaN it picks the dislocation that gathers more Al, but not the one that gathers more Mg. Binding energies in other hosts, and the charge levels, are unchecked."], "members": [{"member": "30° Shockley partial", "note": "Its charge is +1 at the core and +1 in the perfect crystal.", "r²SCAN": 0.12, "HSE06": 0.11, "dielectric-dependent r²SCAN hybrid": 0.13}, {"member": "90° Shockley partial (double period)", "note": "Its charge is +1 at the core and +1 in the perfect crystal.", "r²SCAN": 0.42, "HSE06": 0.42, "dielectric-dependent r²SCAN hybrid": 0.42}, {"member": "90° Shockley partial (single period)", "note": "Its charge is +1 at the core and +1 in the perfect crystal. Its record lists doubts.", "r²SCAN": 0.36, "HSE06": 0.36, "dielectric-dependent r²SCAN hybrid": 0.36}, {"member": "Frank partial of interstitial type", "note": "Its charge is 0 at the core and +1 in the perfect crystal. The main value in HSE06 and the dielectric-dependent r²SCAN hybrid is for another structure at the core, which was relaxed with 2 μB, while r²SCAN's has 0.", "r²SCAN": 0.67, "HSE06": 0.58, "dielectric-dependent r²SCAN hybrid": 0.63}, {"member": "Frank partial of vacancy type", "note": "Its charge is +1 at the core and +1 in the perfect crystal.", "r²SCAN": 0.65, "HSE06": 0.63, "dielectric-dependent r²SCAN hybrid": 0.61}, {"member": "perfect 60° dislocation (glide set)", "note": "Its charge is +1 at the core and +1 in the perfect crystal. In r²SCAN the clean cell would itself take up charge at that Fermi level, so the neutral line isn't the true reference there.", "r²SCAN": 0.36}, {"member": "Lomer edge dislocation", "note": "Its charge is +1 at the core and +1 in the perfect crystal. The main value in HSE06 and the dielectric-dependent r²SCAN hybrid is for another structure at the core, which was relaxed with 3 μB, while r²SCAN's has 1. Its record lists other doubts."}, {"member": "perfect screw dislocation (glide set)", "note": "Its charge is +1 at the core and +1 in the perfect crystal.", "r²SCAN": 0.49, "HSE06": 0.43, "dielectric-dependent r²SCAN hybrid": 0.42}]}]}